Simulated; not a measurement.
{"subject": "A step of wet etching: the Si–O bond of Si(OSiH₃)₂F–OSiH₃, attacked in water by NH₃, with 3 further water molecules", "context": "The cluster is a free molecule that stands for one site of SiO₂, with no lattice to hold it. The etchant is met in ammonia and the SC-1 clean. Clusters and etchants are crossed systematically, so this needn't be a workable etch, and one step's rate isn't a film's etch rate.", "cluster_smiles": "F[Si:1](O[SiH3])(O[SiH3])[O:2][SiH3]", "etchant_smiles": "[NH3:3]", "numbered_atoms": "1 is the centre, 2 leaves it, and 3 or an atom like it attacks. Protons on N, O, S and halogens are free to move, so the names are of the starting forms.", "total_charge": 0, "method": {"search": "A learned potential (OrbMol-v2), with a correction for the solvent that we fitted to DFT, searched at random for the complexes, intermediates and saddles, with protons passing directly or by way of the other molecules. It kept only paths on which the named etchant breaks the named bond, though a water may bind the centre too, and which leave the cluster's other bonds whole. So an attack by another of the molecules, on another bond or on a capping group may be faster. Most of that search ran on a quicker network that we taught to copy the potential, which then refined the lowest. All structures are closed shells, so no path by way of radicals, or of the solid's own electrons and holes, was searched.", "structures_and_vibrations": "B3LYP-D4 in PySCF, in a C-PCM continuum of water with SMD's radii (but at least 2 Å for metals), then converged the lowest candidates, followed each saddle downhill to both its ends by relaxations in short steps, and gave the vibrations, by differences of its forces. Its basis is def2-SVP on H to F, and def2-TZVP on heavier atoms without the main groups' f functions, with diffuse functions on N, chalcogens and halogens. Every structure, vibration and energy here is from DFT or beyond. ", "energies": "Final energies are single points by PySCF, in the def2-TZVPD basis with density fitting, in SMD's continuum of water at 25 °C, with SMD18's radii for Br and I and at least 2 Å for each metal. Elements past Kr have def2's scalar-relativistic core potentials, and there is no other relativity, no spin–orbit coupling and no counterpoise correction. The second continuum is C-PCM, with 1.2 times the van der Waals radii (1.32 Å for H, and at least 2.4 Å for metals) and no surface tensions. The values in a vacuum are on the same structures. There most ions with two or more negative charges don't bind their last electrons, which only the basis holds in. CCSD(T) is a composite estimate of its basis limit in a vacuum, with ωB97M-V's solvation energy added: Hartree–Fock in quadruple zeta, MP2's correlation extrapolated from triple and quadruple zeta (both by PySCF), and Psi4's DLPNO-CCSD(T) less its local MP2 in triple zeta, with its normal cut-offs, but for a tight one on pairs and looser ones on triples. The bases are jun-cc-pV(n+d)Z for H, B to F and Al to Cl, cc-pwCVnZ for the d block, and aug-cc-pwCVnZ less its highest diffuse shell for the heavier p block, with core potentials from Cu on. The d block's outer cores and the heavier p block's d shells are correlated, and other cores are frozen. On 14 small reactions of ours, the local approximation was 0.014 eV (0.6% of their mean size) from canonical CCSD(T) on average, and at most 0.04 eV (3%), and bound every complex a little too weakly.", "charges_and_bond_orders": "Charges, Wiberg's bond orders (both in intrinsic atomic orbitals) and frontier levels are ωB97M-V's in SMD. Atoms are numbered by their lines in that point's own structure, and angles are in degrees.", "free_energies": "A free energy adds to each method's energy the zero-point and thermal terms of a rigid rotor and harmonic oscillator, with Grimme's free-rotor entropy for soft modes, at 1 mol/L. Each state is the lowest arrangement that was found for it, with no symmetry number or entropy of conformers, so values are for one bond. Changes of conformer and of hydrogen bonds, the moves of protons away from an intermediate's centre or within the reactants' and products' complexes, and a metal's uptake of water are all taken to be fast.", "barriers_and_rates": "The barrier is the largest rise in free energy along the path, from the separate reactants, their complex, or any intermediate that is reached before that rise's top. B3LYP-D4, with estimated thermal terms, judges which minima off the path are so reached. But where such a minimum seemed deep enough to raise the barrier, and its way in lay within about 30 kJ/mol of that top, ωB97M-V at 25 °C settles it for all methods. Every method's barrier is along the path that is lowest by ωB97M-V, which needn't be its own lowest. Rates are Eyring's, with no tunnelling or recrossing. The continuum is that of pure water at 25 °C at every temperature, which is a rough stand-in for a hot or concentrated bath, and its own entropy is counted in the energy. Bringing molecules together costs a gas's entropy here, so a barrier from the separate reactants probably grows too fast with temperature, by roughly 15 kJ/mol in 100 K, and these rates give no reliable activation energy."}, "known_errors": "These calculations missed their check against measurements, in every method. On 31 measured rates of molecules in water, ωB97M-V's barriers are 13 kJ/mol (17%) off on average, which is over a hundredfold in rate. It orders 49 of 53 clearly different pairs of molecules' rates rightly, but its differences are about as far off as the measured ones are large. Against 19 etch rates of Si, Ge and their compounds, each taken as one site's barrier, it's 27 kJ/mol (30%) off, and orders only 16 of 21 clear pairs rightly, so it doesn't predict selectivities. Its 22 activation energies are 30 kJ/mol (51%) too low on average. No molecule tested an oxidation, fluoride's attack on Si, or any bond of Si or Ge but Si–O, and nothing tested HfO₂, ZrO₂, a low-k film or any III–V compound but AlN. For Si–O bonds, ωB97M-V's barriers are 13 kJ/mol (19%) too high on average for four methylsiloxanes with H₃O⁺ and OH⁻, but 30 (30%) too low against six etch rates of silica. In our own tests, three new searches in place of the one, with an earlier and less thorough way of following them up, moved 102 barriers by 4 kJ/mol (6%) on average, 13 of them by over 10, and by at most 26. Converging and vibrating the structures again in a triple-zeta basis on every atom moved 21 smaller cases' barriers by 1.2 kJ/mol (1.4%) on average, and by at most 4. The forces leave out the grid's response. Adding it, on a finer grid, moved 34 structures' free energies by 0.3 kJ/mol on average (0.4% of a typical barrier), and by at most 3.", "separate_reactants": {"about": "The zero of every level is the cluster alone at 1 mol/L, and the etchant together with its waters at 1 mol/L, each in the continuum.", "cluster": {"centre": "Si2", "centre's_charge": 2.02, "centre's_neighbours": [{"atoms": "Si2–O7", "group": "O(Si), which leaves", "length_ang": 1.605, "bond_order": 0.75, "charge": -1.02, "hydrogen_bonds_accepted": 0}, {"atoms": "Si2–F1", "group": "F", "length_ang": 1.605, "bond_order": 0.63, "charge": -0.58, "hydrogen_bonds_accepted": 0, "angle_from_the_leaving_atom": 107}, {"atoms": "Si2–O3", "group": "O(Si)", "length_ang": 1.606, "bond_order": 0.75, "charge": -1.02, "hydrogen_bonds_accepted": 0, "angle_from_the_leaving_atom": 112}, {"atoms": "Si2–O5", "group": "O(Si)", "length_ang": 1.606, "bond_order": 0.75, "charge": -1.02, "hydrogen_bonds_accepted": 0, "angle_from_the_leaving_atom": 112}], "highest_filled_eV": -11.24, "lowest_empty_eV": 0.705}, "etchant_with_its_waters": {"molecules": "NH₃ + 3 H₂O", "highest_filled_eV": -10.594, "imaginary_modes_counted_as_real_per_cm": ["14i"]}}, "mechanism": "associative: the centre takes a new group, and the bond breaks afterwards", "lowest_path_found": [{"point": "the reactants' complex", "molecules": "Si₄H₉O₃F + NH₃ + 3 H₂O", "free_energy_at_25_C_kJ_per_mol": {"ωB97M-V": 32.3, "PBE0-D3(BJ)": 37.1, "r²SCAN-D4": 32.5, "LC-ωPBE-D3(BJ)": 35.1, "ωB97M-V in C-PCM": 33.9}, "energy_without_thermal_terms_by_ωB97M-V_kJ_per_mol": -34.9, "centre": "Si2", "centre's_charge": 1.99, "centre's_neighbours": [{"atoms": "Si2–O7", "group": "O(Si), which leaves", "length_ang": 1.607, "bond_order": 0.75, "charge": -1.01, "hydrogen_bonds_accepted": 0}, {"atoms": "Si2–F1", "group": "F", "length_ang": 1.612, "bond_order": 0.62, "charge": -0.58, "hydrogen_bonds_accepted": 0, "angle_from_the_leaving_atom": 105}, {"atoms": "Si2–O3", "group": "O(Si)", "length_ang": 1.608, "bond_order": 0.75, "charge": -1.01, "hydrogen_bonds_accepted": 0, "angle_from_the_leaving_atom": 114}, {"atoms": "Si2–O5", "group": "O(Si)", "length_ang": 1.608, "bond_order": 0.75, "charge": -1.01, "hydrogen_bonds_accepted": 0, "angle_from_the_leaving_atom": 113}], "imaginary_modes_counted_as_real_per_cm": ["12i"]}, {"point": "saddle 1", "what": "Between the two ends of its descents, Si2–N9 forms.", "unstable_mode_per_cm": "160i", "that_mode_mostly_changes": ["Si2–N9"], "free_energy_at_25_C_kJ_per_mol": {"ωB97M-V": 56.5, "PBE0-D3(BJ)": 62.3, "r²SCAN-D4": 59.7, "LC-ωPBE-D3(BJ)": 59.3, "ωB97M-V in C-PCM": 64.2}, "energy_without_thermal_terms_by_ωB97M-V_kJ_per_mol": -13.6, "centre": "Si2", "centre's_charge": 1.94, "centre's_neighbours": [{"atoms": "Si2–O7", "group": "O(Si), which leaves", "length_ang": 1.635, "bond_order": 0.7, "charge": -1.0, "hydrogen_bonds_accepted": 1}, {"atoms": "Si2–F1", "group": "F", "length_ang": 1.654, "bond_order": 0.56, "charge": -0.59, "hydrogen_bonds_accepted": 1, "angle_from_the_leaving_atom": 98}, {"atoms": "Si2–O3", "group": "O(Si)", "length_ang": 1.611, "bond_order": 0.75, "charge": -1.0, "hydrogen_bonds_accepted": 0, "angle_from_the_leaving_atom": 116}, {"atoms": "Si2–O5", "group": "O(Si)", "length_ang": 1.615, "bond_order": 0.75, "charge": -1.0, "hydrogen_bonds_accepted": 0, "angle_from_the_leaving_atom": 118}, {"atoms": "Si2–N9", "group": "NH₃", "length_ang": 2.499, "bond_order": 0.18, "charge": -0.81, "hydrogen_bonds_accepted": 0, "angle_from_the_leaving_atom": 78}], "other_imaginary_modes_counted_as_real_per_cm": ["11i"]}, {"point": "intermediate 1", "what": "an adduct", "molecules": "Si₄H₁₂NO₃F + 3 H₂O", "free_energy_at_25_C_kJ_per_mol": {"ωB97M-V": 25.8, "PBE0-D3(BJ)": 28.7, "r²SCAN-D4": 25.7, "LC-ωPBE-D3(BJ)": 24.9, "ωB97M-V in C-PCM": 31.6}, "energy_without_thermal_terms_by_ωB97M-V_kJ_per_mol": -52.4, "centre": "Si2", "centre's_charge": 1.89, "centre's_neighbours": [{"atoms": "Si2–O7", "group": "O(Si), which leaves", "length_ang": 1.654, "bond_order": 0.7, "charge": -1.02, "hydrogen_bonds_accepted": 0}, {"atoms": "Si2–F1", "group": "F", "length_ang": 1.731, "bond_order": 0.48, "charge": -0.61, "hydrogen_bonds_accepted": 0, "angle_from_the_leaving_atom": 92}, {"atoms": "Si2–O3", "group": "O(Si)", "length_ang": 1.656, "bond_order": 0.69, "charge": -1.02, "hydrogen_bonds_accepted": 0, "angle_from_the_leaving_atom": 121}, {"atoms": "Si2–O5", "group": "O(Si)", "length_ang": 1.672, "bond_order": 0.66, "charge": -1.0, "hydrogen_bonds_accepted": 1, "angle_from_the_leaving_atom": 119}, {"atoms": "Si2–N9", "group": "NH₃", "length_ang": 1.928, "bond_order": 0.46, "charge": -0.77, "hydrogen_bonds_accepted": 0, "angle_from_the_leaving_atom": 89}], "imaginary_modes_counted_as_real_per_cm": ["16i", "3i"]}, {"point": "saddle 2", "what": "Between the two ends of its descents, Si2–O12 forms.", "unstable_mode_per_cm": "44i", "that_mode_mostly_changes": ["Si2–O12"], "free_energy_at_25_C_kJ_per_mol": {"ωB97M-V": 57.6, "PBE0-D3(BJ)": 65.5, "r²SCAN-D4": 58.8, "LC-ωPBE-D3(BJ)": 59.3, "ωB97M-V in C-PCM": 66.6}, "energy_without_thermal_terms_by_ωB97M-V_kJ_per_mol": -29.7, "centre": "Si2", "centre's_charge": 1.88, "centre's_neighbours": [{"atoms": "Si2–O7", "group": "O(Si), which leaves", "length_ang": 1.698, "bond_order": 0.63, "charge": -1.0, "hydrogen_bonds_accepted": 1}, {"atoms": "Si2–F1", "group": "F", "length_ang": 1.673, "bond_order": 0.55, "charge": -0.6, "hydrogen_bonds_accepted": 0, "angle_from_the_leaving_atom": 147}, {"atoms": "Si2–O3", "group": "O(Si)", "length_ang": 1.661, "bond_order": 0.67, "charge": -1.02, "hydrogen_bonds_accepted": 0, "angle_from_the_leaving_atom": 107}, {"atoms": "Si2–O5", "group": "O(Si)", "length_ang": 1.704, "bond_order": 0.61, "charge": -1.0, "hydrogen_bonds_accepted": 0, "angle_from_the_leaving_atom": 91}, {"atoms": "Si2–N9", "group": "NH₃", "length_ang": 1.934, "bond_order": 0.47, "charge": -0.75, "hydrogen_bonds_accepted": 0, "angle_from_the_leaving_atom": 87}, {"atoms": "Si2–O12", "group": "OH₂", "length_ang": 2.807, "bond_order": 0.08, "charge": -0.79, "hydrogen_bonds_accepted": 0, "angle_from_the_leaving_atom": 76}]}, {"point": "intermediate 2", "what": "an adduct", "molecules": "Si₄H₁₄NO₄F + 2 H₂O", "free_energy_at_25_C_kJ_per_mol": {"ωB97M-V": 43.5, "PBE0-D3(BJ)": 51.1, "r²SCAN-D4": 42.2, "LC-ωPBE-D3(BJ)": 42.0, "ωB97M-V in C-PCM": 50.4}, "energy_without_thermal_terms_by_ωB97M-V_kJ_per_mol": -50.6, "centre": "Si2", "centre's_charge": 1.84, "centre's_neighbours": [{"atoms": "Si2–O7", "group": "O(Si), which leaves", "length_ang": 1.74, "bond_order": 0.56, "charge": -0.99, "hydrogen_bonds_accepted": 1}, {"atoms": "Si2–F1", "group": "F", "length_ang": 1.695, "bond_order": 0.51, "charge": -0.64, "hydrogen_bonds_accepted": 0, "angle_from_the_leaving_atom": 90}, {"atoms": "Si2–O3", "group": "O(Si)", "length_ang": 1.714, "bond_order": 0.59, "charge": -1.03, "hydrogen_bonds_accepted": 0, "angle_from_the_leaving_atom": 96}, {"atoms": "Si2–O5", "group": "O(Si)", "length_ang": 1.728, "bond_order": 0.57, "charge": -1.03, "hydrogen_bonds_accepted": 0, "angle_from_the_leaving_atom": 94}, {"atoms": "Si2–N9", "group": "NH₃", "length_ang": 1.96, "bond_order": 0.44, "charge": -0.74, "hydrogen_bonds_accepted": 0, "angle_from_the_leaving_atom": 174}, {"atoms": "Si2–O12", "group": "OH₂", "length_ang": 1.956, "bond_order": 0.36, "charge": -0.69, "hydrogen_bonds_accepted": 0, "angle_from_the_leaving_atom": 90}]}, {"point": "saddle 3", "what": "Between the two ends of its descents, H26 moves from O12 to O10, H27 moves from O10 to O11 and H30 moves from O11 to O5.", "unstable_mode_per_cm": "530i", "that_mode_mostly_changes": ["O10–H27", "O11–H27"], "free_energy_at_25_C_kJ_per_mol": {"ωB97M-V": 78.5, "PBE0-D3(BJ)": 78.5, "r²SCAN-D4": 63.6, "LC-ωPBE-D3(BJ)": 73.0, "ωB97M-V in C-PCM": 86.0}, "energy_without_thermal_terms_by_ωB97M-V_kJ_per_mol": -8.0, "centre": "Si2", "centre's_charge": 1.82, "centre's_neighbours": [{"atoms": "Si2–O7", "group": "O(Si), which leaves", "length_ang": 1.747, "bond_order": 0.55, "charge": -1.02, "hydrogen_bonds_accepted": 0}, {"atoms": "Si2–F1", "group": "F", "length_ang": 1.736, "bond_order": 0.47, "charge": -0.63, "hydrogen_bonds_accepted": 0, "angle_from_the_leaving_atom": 90}, {"atoms": "Si2–O3", "group": "O(Si)", "length_ang": 1.731, "bond_order": 0.57, "charge": -1.03, "hydrogen_bonds_accepted": 0, "angle_from_the_leaving_atom": 176}, {"atoms": "Si2–O5", "group": "O(Si)", "length_ang": 1.793, "bond_order": 0.5, "charge": -0.98, "hydrogen_bonds_accepted": 1, "angle_from_the_leaving_atom": 88}, {"atoms": "Si2–N9", "group": "NH₃", "length_ang": 1.989, "bond_order": 0.41, "charge": -0.75, "hydrogen_bonds_accepted": 0, "angle_from_the_leaving_atom": 89}, {"atoms": "Si2–O12", "group": "OH", "length_ang": 1.77, "bond_order": 0.55, "charge": -0.85, "hydrogen_bonds_accepted": 1, "angle_from_the_leaving_atom": 93}], "other_changing_bonds": [{"atoms": "O5–H30", "length_ang": 1.507, "bond_order": 0.19}, {"atoms": "O10–H26", "length_ang": 1.039, "bond_order": 0.64}, {"atoms": "O10–H27", "length_ang": 1.259, "bond_order": 0.38}, {"atoms": "O11–H27", "length_ang": 1.165, "bond_order": 0.46}, {"atoms": "O11–H30", "length_ang": 1.037, "bond_order": 0.64}, {"atoms": "O12–H26", "length_ang": 1.503, "bond_order": 0.2}]}, {"point": "intermediate 3", "what": "an adduct", "molecules": "Si₄H₁₄NO₄F + 2 H₂O", "free_energy_at_25_C_kJ_per_mol": {"ωB97M-V": 65.3, "PBE0-D3(BJ)": 71.2, "r²SCAN-D4": 63.2, "LC-ωPBE-D3(BJ)": 63.4, "ωB97M-V in C-PCM": 68.3}, "energy_without_thermal_terms_by_ωB97M-V_kJ_per_mol": -25.9, "note": "It's the same molecule as intermediate 4, but for its conformer and any protons away from the centre, with a like group named as the one that leaves. So no saddle need be crossed between them.", "centre": "Si2", "centre's_charge": 1.84, "centre's_neighbours": [{"atoms": "Si2–O7", "group": "O(Si), which leaves", "length_ang": 1.718, "bond_order": 0.59, "charge": -1.03, "hydrogen_bonds_accepted": 0}, {"atoms": "Si2–F1", "group": "F", "length_ang": 1.69, "bond_order": 0.51, "charge": -0.64, "hydrogen_bonds_accepted": 0, "angle_from_the_leaving_atom": 96}, {"atoms": "Si2–O3", "group": "O(Si)", "length_ang": 1.727, "bond_order": 0.55, "charge": -1.02, "hydrogen_bonds_accepted": 0, "angle_from_the_leaving_atom": 96}, {"atoms": "Si2–O5", "group": "OH(Si)", "length_ang": 1.965, "bond_order": 0.35, "charge": -0.83, "hydrogen_bonds_accepted": 0, "angle_from_the_leaving_atom": 172}, {"atoms": "Si2–N9", "group": "NH₃", "length_ang": 1.963, "bond_order": 0.44, "charge": -0.74, "hydrogen_bonds_accepted": 0, "angle_from_the_leaving_atom": 88}, {"atoms": "Si2–O12", "group": "OH", "length_ang": 1.737, "bond_order": 0.59, "charge": -0.87, "hydrogen_bonds_accepted": 1, "angle_from_the_leaving_atom": 97}]}, {"point": "intermediate 4", "what": "an adduct", "molecules": "Si₄H₁₄NO₄F + 2 H₂O", "free_energy_at_25_C_kJ_per_mol": {"ωB97M-V": 65.1, "PBE0-D3(BJ)": 70.8, "r²SCAN-D4": 63.0, "LC-ωPBE-D3(BJ)": 63.0, "ωB97M-V in C-PCM": 68.3}, "energy_without_thermal_terms_by_ωB97M-V_kJ_per_mol": -26.2, "note": "It's the same molecule as intermediate 3, but for its conformer and any protons away from the centre, with a like group named as the one that leaves. So no saddle need be crossed between them.", "centre": "Si2", "centre's_charge": 1.84, "centre's_neighbours": [{"atoms": "Si2–O7", "group": "OH(Si), which leaves", "length_ang": 1.965, "bond_order": 0.35, "charge": -0.83, "hydrogen_bonds_accepted": 0}, {"atoms": "Si2–F1", "group": "F", "length_ang": 1.69, "bond_order": 0.51, "charge": -0.64, "hydrogen_bonds_accepted": 0, "angle_from_the_leaving_atom": 85}, {"atoms": "Si2–O3", "group": "O(Si)", "length_ang": 1.727, "bond_order": 0.55, "charge": -1.02, "hydrogen_bonds_accepted": 0, "angle_from_the_leaving_atom": 82}, {"atoms": "Si2–O5", "group": "O(Si)", "length_ang": 1.718, "bond_order": 0.59, "charge": -1.03, "hydrogen_bonds_accepted": 0, "angle_from_the_leaving_atom": 172}, {"atoms": "Si2–N9", "group": "NH₃", "length_ang": 1.962, "bond_order": 0.44, "charge": -0.74, "hydrogen_bonds_accepted": 0, "angle_from_the_leaving_atom": 85}, {"atoms": "Si2–O12", "group": "OH", "length_ang": 1.738, "bond_order": 0.59, "charge": -0.87, "hydrogen_bonds_accepted": 1, "angle_from_the_leaving_atom": 90}]}, {"point": "saddle 4", "what": "Between the two ends of its descents, Si2–O7 breaks.", "unstable_mode_per_cm": "24i", "that_mode_mostly_changes": ["Si2–O7"], "free_energy_at_25_C_kJ_per_mol": {"ωB97M-V": 69.7, "PBE0-D3(BJ)": 74.8, "r²SCAN-D4": 67.0, "LC-ωPBE-D3(BJ)": 70.6, "ωB97M-V in C-PCM": 74.0}, "energy_without_thermal_terms_by_ωB97M-V_kJ_per_mol": -16.5, "centre": "Si2", "centre's_charge": 1.89, "centre's_neighbours": [{"atoms": "Si2–O7", "group": "OH(Si), which leaves", "length_ang": 2.752, "bond_order": 0.07, "charge": -0.9, "hydrogen_bonds_accepted": 0}, {"atoms": "Si2–F1", "group": "F", "length_ang": 1.685, "bond_order": 0.53, "charge": -0.61, "hydrogen_bonds_accepted": 0, "angle_from_the_leaving_atom": 74}, {"atoms": "Si2–O3", "group": "O(Si)", "length_ang": 1.679, "bond_order": 0.63, "charge": -1.03, "hydrogen_bonds_accepted": 0, "angle_from_the_leaving_atom": 78}, {"atoms": "Si2–O5", "group": "O(Si)", "length_ang": 1.664, "bond_order": 0.66, "charge": -1.02, "hydrogen_bonds_accepted": 0, "angle_from_the_leaving_atom": 168}, {"atoms": "Si2–N9", "group": "NH₃", "length_ang": 1.926, "bond_order": 0.47, "charge": -0.75, "hydrogen_bonds_accepted": 0, "angle_from_the_leaving_atom": 74}, {"atoms": "Si2–O12", "group": "OH", "length_ang": 1.714, "bond_order": 0.64, "charge": -0.87, "hydrogen_bonds_accepted": 1, "angle_from_the_leaving_atom": 88}]}, {"point": "the products' complex", "molecules": "Si₃H₁₀NO₃F + SiH₄O + 2 H₂O", "free_energy_at_25_C_kJ_per_mol": {"ωB97M-V": 35.5, "PBE0-D3(BJ)": 36.2, "r²SCAN-D4": 33.3, "LC-ωPBE-D3(BJ)": 34.1, "ωB97M-V in C-PCM": 40.2}, "energy_without_thermal_terms_by_ωB97M-V_kJ_per_mol": -49.3, "centre": "Si2", "centre's_charge": 1.9, "centre's_neighbours": [{"atoms": "Si2–O7", "group": "OH(Si), which leaves", "length_ang": 3.879, "bond_order": 0, "charge": -0.92, "hydrogen_bonds_accepted": 1}, {"atoms": "Si2–F1", "group": "F", "length_ang": 1.722, "bond_order": 0.49, "charge": -0.62, "hydrogen_bonds_accepted": 0}, {"atoms": "Si2–O3", "group": "O(Si)", "length_ang": 1.658, "bond_order": 0.68, "charge": -1.02, "hydrogen_bonds_accepted": 0}, {"atoms": "Si2–O5", "group": "O(Si)", "length_ang": 1.657, "bond_order": 0.69, "charge": -1.02, "hydrogen_bonds_accepted": 0}, {"atoms": "Si2–N9", "group": "NH₃", "length_ang": 1.932, "bond_order": 0.45, "charge": -0.77, "hydrogen_bonds_accepted": 0}, {"atoms": "Si2–O12", "group": "OH", "length_ang": 1.674, "bond_order": 0.69, "charge": -0.87, "hydrogen_bonds_accepted": 1}]}], "barrier": {"at_25_C_kJ_per_mol": {"ωB97M-V": 78.5, "PBE0-D3(BJ)": 78.5, "r²SCAN-D4": 67.0, "LC-ωPBE-D3(BJ)": 73.0, "ωB97M-V in C-PCM": 86.0}, "range_over_the_methods_kJ_per_mol": 19.0, "that_range_as_percent_of_ωB97M-V's_barrier": 24, "by_ωB97M-V_it_runs": "from the separate reactants to saddle 3", "its_parts_by_ωB97M-V_kJ_per_mol": {"energy_in_a_vacuum": 6.5, "the_continuum": -14.5, "zero_point_energy": 12.0, "thermal_enthalpy": -13.1, "minus_T_times_entropy": 87.6}, "the_same_rise_by_the_structures'_B3LYP-D4_kJ_per_mol": 91.4}, "rates": [{"celsius": 25, "barrier_by_ωB97M-V_kJ_per_mol": 78.5, "log10_of_the_rate_per_second_with_1_mol_per_L_of_etchant": {"ωB97M-V": -1.0, "PBE0-D3(BJ)": -1.0, "r²SCAN-D4": 1.0, "LC-ωPBE-D3(BJ)": 0.0, "ωB97M-V in C-PCM": -2.3}, "log10_of_the_dilute_rate_constant_from_the_separate_reactants_by_ωB97M-V_L_per_mol_s": -1.0}, {"celsius": 80, "barrier_by_ωB97M-V_kJ_per_mol": 93.3, "log10_of_the_rate_per_second_with_1_mol_per_L_of_etchant": {"ωB97M-V": -0.9, "PBE0-D3(BJ)": -0.9, "r²SCAN-D4": 1.0, "LC-ωPBE-D3(BJ)": -0.1, "ωB97M-V in C-PCM": -2.0}}], "another_path": {"mechanism": "associative: the centre takes a new group, and the bond breaks afterwards", "points": ["the reactants' complex", "saddle 1", "intermediate 1", "saddle 2", "intermediate 2", {"point": "saddle 5", "what": "Between the two ends of its descents, H26 moves from O10 to O11, H27 moves from O12 to O10 and H30 moves from O11 to O7.", "unstable_mode_per_cm": "469i", "that_mode_mostly_changes": ["O10–H26", "O11–H26"], "free_energy_at_25_C_kJ_per_mol": {"ωB97M-V": 79.2, "PBE0-D3(BJ)": 79.0, "r²SCAN-D4": 64.4, "LC-ωPBE-D3(BJ)": 73.7, "ωB97M-V in C-PCM": 88.3}, "energy_without_thermal_terms_by_ωB97M-V_kJ_per_mol": -8.1, "centre": "Si2", "centre's_charge": 1.82, "centre's_neighbours": [{"atoms": "Si2–O7", "group": "O(Si), which leaves", "length_ang": 1.794, "bond_order": 0.5, "charge": -0.98, "hydrogen_bonds_accepted": 1}, {"atoms": "Si2–F1", "group": "F", "length_ang": 1.737, "bond_order": 0.47, "charge": -0.63, "hydrogen_bonds_accepted": 0, "angle_from_the_leaving_atom": 173}, {"atoms": "Si2–O3", "group": "O(Si)", "length_ang": 1.73, "bond_order": 0.57, "charge": -1.03, "hydrogen_bonds_accepted": 0, "angle_from_the_leaving_atom": 90}, {"atoms": "Si2–O5", "group": "O(Si)", "length_ang": 1.747, "bond_order": 0.55, "charge": -1.02, "hydrogen_bonds_accepted": 0, "angle_from_the_leaving_atom": 88}, {"atoms": "Si2–N9", "group": "NH₃", "length_ang": 1.988, "bond_order": 0.42, "charge": -0.75, "hydrogen_bonds_accepted": 0, "angle_from_the_leaving_atom": 87}, {"atoms": "Si2–O12", "group": "OH", "length_ang": 1.771, "bond_order": 0.55, "charge": -0.85, "hydrogen_bonds_accepted": 1, "angle_from_the_leaving_atom": 94}], "other_changing_bonds": [{"atoms": "O7–H30", "length_ang": 1.505, "bond_order": 0.19}, {"atoms": "O10–H26", "length_ang": 1.272, "bond_order": 0.36}, {"atoms": "O10–H27", "length_ang": 1.037, "bond_order": 0.64}, {"atoms": "O11–H26", "length_ang": 1.155, "bond_order": 0.47}, {"atoms": "O11–H30", "length_ang": 1.039, "bond_order": 0.64}, {"atoms": "O12–H27", "length_ang": 1.506, "bond_order": 0.2}]}, "intermediate 4", "saddle 4", "the products' complex"], "barrier_at_25_C_kJ_per_mol": {"ωB97M-V": 79.2, "PBE0-D3(BJ)": 79.0, "r²SCAN-D4": 67.0, "LC-ωPBE-D3(BJ)": 73.7, "ωB97M-V in C-PCM": 88.3}}, "other_minima": [{"point": "intermediate 5", "what": "an adduct", "molecules": "Si₄H₁₀O₄F⁻ + NH₄⁺ + 2 H₂O", "free_energy_at_25_C_kJ_per_mol": {"ωB97M-V": 11.6, "PBE0-D3(BJ)": 15.9, "r²SCAN-D4": 6.8, "LC-ωPBE-D3(BJ)": 12.0, "ωB97M-V in C-PCM": 12.6}, "energy_without_thermal_terms_by_ωB97M-V_kJ_per_mol": -72.4, "centre": "Si2", "centre's_charge": 1.89, "centre's_neighbours": [{"atoms": "Si2–O7", "group": "O(Si), which leaves", "length_ang": 1.673, "bond_order": 0.66, "charge": -1.01, "hydrogen_bonds_accepted": 0}, {"atoms": "Si2–F1", "group": "F", "length_ang": 1.779, "bond_order": 0.44, "charge": -0.64, "hydrogen_bonds_accepted": 0, "angle_from_the_leaving_atom": 89}, {"atoms": "Si2–O3", "group": "O(Si)", "length_ang": 1.687, "bond_order": 0.64, "charge": -1.0, "hydrogen_bonds_accepted": 1, "angle_from_the_leaving_atom": 119}, {"atoms": "Si2–O5", "group": "O(Si)", "length_ang": 1.716, "bond_order": 0.57, "charge": -1.04, "hydrogen_bonds_accepted": 0, "angle_from_the_leaving_atom": 93}, {"atoms": "Si2–O11", "group": "OH", "length_ang": 1.685, "bond_order": 0.68, "charge": -0.87, "hydrogen_bonds_accepted": 1, "angle_from_the_leaving_atom": 121}]}], "net_reaction": {"about": "That bond's reaction with the neutral reagent, between separate molecules in the continuum with no explicit water, each at 1 mol/L but for water, which is pure. Against eight measured equilibria, ωB97M-V's net reactions are 28 kJ/mol (109%) too favourable for the four in which HF replaces a borate's OH, and 6 (47%) off on average for the rest.", "smiles": "F[Si](O[SiH3])(O[SiH3])O[SiH3] + N >> N[Si](F)(O[SiH3])O[SiH3] + O[SiH3]", "free_energy_at_25_C_kJ_per_mol": {"ωB97M-V": 43.3, "PBE0-D3(BJ)": 41.8, "r²SCAN-D4": 45.3, "LC-ωPBE-D3(BJ)": 42.5, "CCSD(T)": 46.7, "ωB97M-V in C-PCM": 50.0}, "energy_without_thermal_terms_by_ωB97M-V_kJ_per_mol": 49.3}, "other_saddles_or_held_points": {"about": "These are the structures' own B3LYP-D4 energies, with no thermal terms, above the reactants' complex. None is on the paths above.", "list": [{"between": ["the reactants' complex", "intermediate 5"], "is_a_saddle": true, "energy_kJ_per_mol": 27.4, "changing_bonds_ang": ["Si–O 2.18", "N–H 1.52", "O–H 1.07"]}, {"between": ["intermediate 2", "an adduct"], "is_a_saddle": true, "energy_kJ_per_mol": 39.6, "changing_bonds_ang": ["O–H 1.14", "O–H 1.30", "O–H 1.03", "O–H 1.53"]}, {"between": ["intermediate 4", "intermediate 3"], "is_a_saddle": true, "energy_kJ_per_mol": 47.0, "changing_bonds_ang": ["O–H 1.55", "O–H 1.54", "O–H 1.22", "O–H 1.03", "O–H 1.20", "O–H 1.03"]}, {"between": ["intermediate 4", "an adduct"], "is_a_saddle": true, "energy_kJ_per_mol": 49.9, "changing_bonds_ang": ["O–H 1.56", "O–H 1.19", "O–H 1.02", "O–H 1.23"]}, {"between": ["the products' complex", "an adduct"], "is_a_saddle": true, "energy_kJ_per_mol": 57.2, "changing_bonds_ang": ["Si–O 2.13"]}, {"between": ["an adduct", "an adduct"], "is_a_saddle": true, "energy_kJ_per_mol": 59.5, "changing_bonds_ang": ["O–H 1.20", "O–H 1.22"]}, {"between": ["intermediate 1", "an adduct"], "is_a_saddle": true, "energy_kJ_per_mol": 62.6, "changing_bonds_ang": ["N–H 1.64", "O–H 1.04", "O–H 1.28", "O–H 1.14"]}]}, "starts_in_the_search": 9807, "doubts": ["Some of these results are doubtful; see the notes after them."], "series": ["Si–OSiH₃, with F or OSiH₃ on the centre, in which what changes is the number of OSiH₃ groups on the centre", "Si(OSiH₃)₂R–OSiH₃, in which what changes is the group R on the centre", "Si(OSiH₃)₂F–OSiH₃ with each etchant"], "structures_ang": {"the separate cluster": ["F -1.086 2.367 -0.563", "Si -0.433 0.937 -0.238", "O 0.934 1.213 0.558", "Si 2.558 0.988 0.772", "O -1.490 0.125 0.658", "Si -1.911 -0.629 2.069", "O -0.168 0.209 -1.644", "Si -0.313 -1.086 -2.662", "H 3.202 2.317 0.859", "H 2.765 0.236 2.030", "H 3.104 0.226 -0.376", "H -2.403 -1.984 1.737", "H -2.980 0.158 2.723", "H -0.724 -0.715 2.952", "H 1.004 -1.755 -2.765", "H -0.735 -0.583 -3.988", "H -1.322 -2.026 -2.122"], "the reactants' complex": ["F 0.136 -2.852 0.637", "Si 0.574 -1.413 0.057", "O 1.973 -1.669 -0.694", "Si 3.254 -1.119 -1.580", "O -0.614 -0.970 -0.931", "Si -1.148 -0.632 -2.456", "O 0.696 -0.460 1.344", "Si 1.572 0.666 2.179", "N -2.802 -1.217 1.549", "O -0.956 2.582 -0.237", "O -2.117 1.401 1.914", "O 1.350 1.347 -1.106", "H 3.960 -0.037 -0.860", "H 4.168 -2.273 -1.750", "H 2.801 -0.653 -2.909", "H -1.662 0.754 -2.494", "H -0.041 -0.796 -3.426", "H -2.243 -1.577 -2.776", "H 1.041 2.021 1.931", "H 1.441 0.338 3.618", "H 2.995 0.592 1.777", "H -3.763 -1.422 1.830", "H -2.717 -1.483 0.565", "H -2.935 1.856 2.163", "H -1.589 2.506 -0.966", "H 0.542 1.812 -0.780", "H -1.397 2.131 0.531", "H -2.383 0.434 1.781", "H 2.066 1.987 -0.988", "H -2.201 -1.852 2.079"], "saddle 1": ["F -1.457 -1.322 -1.301", "Si -0.395 -0.933 -0.094", "O 0.848 -0.481 -1.015", "Si 2.458 -0.197 -1.206", "O -0.372 -2.366 0.652", "Si 0.351 -3.394 1.717", "O -1.254 0.277 0.594", "Si -2.644 0.477 1.480", "N 1.114 -0.241 1.775", "O 0.129 2.737 0.020", "O -1.665 0.656 -3.405", "O 0.403 2.396 -2.704", "H 2.738 -0.155 -2.658", "H 3.235 -1.290 -0.576", "H 2.825 1.093 -0.581", "H 1.812 -3.435 1.471", "H -0.236 -4.735 1.504", "H 0.092 -2.946 3.105", "H -3.787 -0.142 0.770", "H -2.850 1.934 1.624", "H -2.474 -0.156 2.808", "H 2.028 -0.674 1.932", "H 1.284 0.760 1.658", "H 0.597 -0.333 2.652", "H -0.443 3.480 0.266", "H -0.373 1.940 0.279", "H -1.635 -0.052 -2.739", "H -0.933 1.265 -3.152", "H 0.310 2.583 -1.739", "H 0.291 3.256 -3.138"], "intermediate 1": ["F 1.971 -1.307 -0.159", "Si 0.655 -0.490 0.615", "O -0.133 -1.922 0.887", "Si 0.183 -3.510 0.572", "O 0.343 0.381 -0.778", "Si 0.829 0.110 -2.345", "O 1.652 0.155 1.766", "Si 3.267 0.067 2.092", "N -0.835 0.401 1.453", "O -0.678 3.004 -0.619", "O -3.109 2.231 -1.628", "O -3.145 -0.154 -0.254", "H 1.425 -3.954 1.250", "H -0.962 -4.287 1.102", "H 0.301 -3.754 -0.885", "H 0.045 1.051 -3.179", "H 2.272 0.394 -2.520", "H 0.529 -1.281 -2.751", "H 3.681 -1.330 2.369", "H 3.504 0.892 3.301", "H 4.069 0.609 0.969", "H -0.986 0.054 2.404", "H -0.711 1.414 1.528", "H -1.708 0.231 0.919", "H -0.132 3.582 -1.173", "H -0.245 2.125 -0.662", "H -3.799 2.838 -1.321", "H -2.260 2.610 -1.291", "H -2.849 -0.838 -0.873", "H -3.171 0.678 -0.789"], "saddle 2": ["F -1.481 -0.871 1.538", "Si -0.700 -0.576 0.089", "O -1.561 -1.445 -1.034", "Si -1.327 -2.879 -1.800", "O 0.521 -1.697 0.486", "Si 0.894 -2.677 1.740", "O 0.416 0.385 -0.756", "Si 2.027 0.046 -0.968", "N -1.921 0.918 -0.034", "O 0.228 3.707 1.079", "O -0.035 3.009 -1.568", "O 0.392 1.117 2.044", "H -1.277 -4.004 -0.834", "H -0.069 -2.865 -2.587", "H -2.472 -3.082 -2.720", "H 2.129 -3.416 1.379", "H 1.150 -1.905 2.983", "H -0.185 -3.661 2.011", "H 2.788 0.010 0.300", "H 2.544 1.179 -1.779", "H 2.247 -1.202 -1.734", "H -2.864 0.651 0.263", "H -2.000 1.282 -0.988", "H -1.632 1.700 0.562", "H 0.181 3.559 0.102", "H 1.027 4.236 1.218", "H 0.363 2.057 1.750", "H 0.677 3.289 -2.163", "H -0.199 1.079 2.810", "H 0.139 2.056 -1.390"], "intermediate 2": ["F 0.150 -0.918 -1.793", "Si 0.307 -0.698 -0.120", "O 1.962 -0.254 -0.182", "Si 2.704 1.139 -0.597", "O 0.173 -0.720 1.603", "Si 1.266 -0.607 2.810", "O -0.333 0.914 -0.261", "Si -0.975 1.898 0.883", "N 0.864 -2.576 -0.058", "O -1.393 1.481 -2.721", "O -3.082 -0.519 -1.962", "O -1.508 -1.425 -0.085", "H 2.385 2.255 0.330", "H 4.170 0.904 -0.543", "H 2.353 1.572 -1.975", "H 2.043 0.657 2.777", "H 2.232 -1.741 2.763", "H 0.531 -0.670 4.099", "H -0.008 2.261 1.946", "H -2.175 1.297 1.521", "H -1.392 3.145 0.191", "H 1.192 -2.896 -0.973", "H 1.635 -2.725 0.599", "H 0.106 -3.204 0.223", "H -1.726 2.389 -2.657", "H -0.903 1.323 -1.876", "H -2.585 0.265 -2.312", "H -3.914 -0.164 -1.613", "H -1.939 -1.315 0.778", "H -2.142 -1.073 -0.794"], "saddle 3": ["F 1.143 0.520 -1.886", "Si 0.172 0.011 -0.540", "O 1.577 -0.181 0.452", "Si 3.125 0.280 0.292", "O -0.833 -0.712 0.758", "Si -2.438 -1.063 0.645", "O -1.263 0.088 -1.535", "Si -1.549 0.430 -3.098", "N 0.483 -1.845 -1.185", "O 0.562 2.047 2.474", "O 0.050 -0.233 3.085", "O -0.036 1.671 0.038", "H 3.278 1.730 -0.004", "H 3.839 -0.479 -0.772", "H 3.823 0.007 1.578", "H -3.302 0.127 0.441", "H -2.807 -1.650 1.963", "H -2.736 -2.081 -0.392", "H -3.009 0.284 -3.342", "H -1.165 1.821 -3.464", "H -0.840 -0.499 -4.020", "H -0.337 -2.262 -1.632", "H 0.746 -2.458 -0.410", "H 1.244 -1.882 -1.867", "H -0.056 2.675 2.883", "H 0.302 1.975 1.470", "H 0.324 0.882 2.887", "H 0.867 -0.725 3.272", "H -0.880 2.053 -0.238", "H -0.280 -0.532 2.148"], "intermediate 3": ["F 1.678 -0.111 0.991", "Si 0.495 -0.212 -0.212", "O -0.912 -0.539 -1.159", "Si -1.259 -0.574 -2.752", "O -0.704 -0.760 1.245", "Si -2.344 -1.079 0.991", "O 1.559 0.045 -1.536", "Si 2.279 1.388 -2.118", "N 0.971 -2.114 -0.299", "O 0.409 2.486 2.518", "O -0.124 0.084 3.603", "O 0.098 1.455 0.071", "H -0.990 0.730 -3.411", "H -2.703 -0.886 -2.893", "H -0.479 -1.625 -3.459", "H -3.069 0.073 0.422", "H -2.857 -1.321 2.364", "H -2.520 -2.310 0.198", "H 3.194 0.974 -3.214", "H 1.305 2.360 -2.681", "H 3.085 2.090 -1.084", "H 0.653 -2.561 -1.163", "H 0.584 -2.659 0.477", "H 1.987 -2.229 -0.263", "H -0.274 3.158 2.658", "H 0.271 2.156 1.585", "H 0.104 1.017 3.339", "H 0.689 -0.288 3.979", "H -0.703 1.740 -0.388", "H -0.423 -0.488 2.191"], "intermediate 4": ["F -0.599 1.820 -0.171", "Si -0.093 0.325 0.432", "O 0.756 -1.129 0.819", "Si 0.741 -2.198 2.051", "O -1.057 0.366 1.853", "Si -2.651 0.119 2.095", "O 1.205 0.353 -1.042", "Si 2.248 -0.942 -1.342", "N 1.264 1.349 1.412", "O -1.830 0.509 -3.018", "O 0.568 1.717 -3.126", "O -1.257 -0.456 -0.595", "H 1.140 -1.559 3.334", "H 1.720 -3.268 1.734", "H -0.596 -2.819 2.235", "H -3.060 -1.284 1.823", "H -2.942 0.409 3.524", "H -3.495 1.015 1.261", "H 1.532 -2.212 -1.573", "H 3.269 -1.049 -0.283", "H 2.918 -0.550 -2.608", "H 1.621 0.844 2.228", "H 2.073 1.594 0.836", "H -1.667 0.145 -2.102", "H -0.370 1.386 -3.188", "H -2.614 1.072 -2.934", "H -1.175 -1.419 -0.603", "H 0.500 2.672 -2.977", "H 0.982 0.963 -1.834", "H 0.870 2.228 1.758"], "saddle 4": ["F 1.197 -1.948 0.367", "Si -0.208 -1.064 0.076", "O -1.018 0.202 -0.674", "Si -2.300 1.191 -0.497", "O -1.386 -2.102 0.623", "Si -2.301 -2.252 1.976", "O 1.823 0.244 -1.243", "Si 3.346 -0.059 -0.675", "N -0.098 -1.865 -1.671", "O 0.579 2.569 1.392", "O 1.159 2.836 -1.232", "O 0.134 -0.089 1.445", "H -2.465 1.651 0.905", "H -3.549 0.496 -0.905", "H -2.107 2.375 -1.371", "H -1.456 -2.490 3.173", "H -3.114 -1.030 2.201", "H -3.208 -3.409 1.784", "H 3.423 0.044 0.803", "H 4.304 0.919 -1.256", "H 3.724 -1.425 -1.102", "H -0.984 -1.801 -2.180", "H 0.180 -2.850 -1.645", "H 0.607 -1.361 -2.219", "H -0.205 3.004 1.759", "H 0.876 2.854 -0.280", "H 0.382 1.596 1.431", "H 0.363 3.052 -1.742", "H 0.765 -0.486 2.062", "H 1.538 1.199 -1.302"], "the products' complex": ["F -0.276 -2.467 -0.783", "Si -0.357 -0.750 -0.880", "O -1.638 -0.680 0.171", "Si -2.597 -1.787 0.925", "O -0.679 -0.778 -2.506", "Si -0.933 -1.958 -3.627", "O -0.026 1.978 1.858", "Si -0.303 0.835 3.020", "N -0.395 1.181 -0.938", "O 2.412 2.964 1.481", "O 3.071 1.396 -0.634", "O 1.221 -0.606 -0.341", "H -1.831 -2.561 1.931", "H -3.675 -1.037 1.610", "H -3.206 -2.720 -0.054", "H 0.270 -2.809 -3.794", "H -2.090 -2.809 -3.254", "H -1.226 -1.279 -4.911", "H -1.764 0.608 3.066", "H 0.165 1.315 4.347", "H 0.388 -0.443 2.718", "H -1.288 1.522 -1.305", "H 0.339 1.581 -1.529", "H -0.285 1.575 0.012", "H 2.740 2.398 0.734", "H 0.897 2.356 1.771", "H 2.440 0.640 -0.546", "H 3.015 2.789 2.219", "H 1.659 -1.450 -0.154", "H 3.953 0.996 -0.609"], "saddle 5": ["F -1.412 -1.460 1.020", "Si -0.250 -0.490 0.168", "O -1.508 0.464 -0.540", "Si -3.098 0.594 -0.236", "O 1.047 -1.492 0.772", "Si 1.145 -2.794 1.739", "O 0.957 0.354 -0.856", "Si 2.563 -0.012 -0.924", "N -0.482 -1.766 -1.339", "O -0.301 3.122 0.960", "O 0.278 2.746 -1.357", "O -0.107 0.652 1.514", "H -3.854 -0.635 -0.605", "H -3.635 1.711 -1.058", "H -3.398 0.900 1.189", "H 2.578 -3.173 1.859", "H 0.627 -2.531 3.109", "H 0.410 -3.966 1.189", "H 3.282 0.182 0.358", "H 3.140 0.957 -1.898", "H 2.826 -1.374 -1.449", "H -0.638 -1.267 -2.217", "H -1.289 -2.377 -1.193", "H 0.329 -2.373 -1.478", "H -1.222 3.406 1.071", "H -0.019 3.026 -0.277", "H -0.253 2.128 1.254", "H 1.066 3.255 -1.611", "H 0.650 0.458 2.082", "H 0.569 1.754 -1.248"], "intermediate 5": ["F 0.707 -0.023 -2.666", "Si 0.145 -0.362 -1.013", "O -0.255 1.271 -0.880", "Si -0.168 2.504 -1.980", "O -0.355 -0.653 0.603", "Si -1.087 -1.880 1.375", "O -0.971 -1.432 -1.651", "Si -1.343 -1.920 -3.177", "N -0.792 1.988 1.803", "O 1.233 0.879 3.387", "O 1.709 -0.872 -0.648", "O 2.552 -1.004 1.925", "H 1.225 2.788 -2.396", "H -0.699 3.698 -1.275", "H -1.011 2.244 -3.170", "H -0.960 -1.652 2.838", "H -2.538 -1.964 1.056", "H -0.474 -3.198 1.057", "H -2.447 -2.905 -3.051", "H -0.196 -2.586 -3.844", "H -1.814 -0.794 -4.021", "H -0.773 3.010 1.873", "H -1.710 1.650 2.109", "H -0.046 1.571 2.415", "H 1.720 0.189 2.864", "H -0.630 1.690 0.816", "H 2.336 -0.799 -1.382", "H 0.856 0.400 4.140", "H 3.513 -0.882 1.915", "H 2.272 -0.957 0.975"]}, "notes_on_the_results": {"doubts": ["For saddle 4: the surface is so flat that the vibrations don't confirm it as a saddle."]}, "run_times": ["search by a learned potential (OrbMol-v2) plus a model of solvation (30 atoms): 1,160 s on 32 vCPUs (Intel Xeon).", "convergence of saddles, with the descents to their ends, by B3LYP-D4 in C-PCM water, in PySCF, 15 runs (30 atoms): 123 to 1,131 s each on 16 vCPUs (AMD EPYC, Intel Xeon).", "relaxation of the lowest candidates by B3LYP-D4 in C-PCM water, in PySCF, 7 runs (30 atoms): 332 to 602 s each on 16 vCPUs (AMD EPYC, Intel Xeon).", "vibrations by B3LYP-D4 in C-PCM water, in PySCF, 12 runs (30 atoms): 572 to 967 s each on 32 vCPUs (AMD EPYC, Intel Xeon).", "def2-TZVPD single points in PySCF, in four functionals in SMD water, and in ωB97M-V also in C-PCM and a vacuum, 18 runs (30 atoms): 558 to 1,112 s each on 8 vCPUs (AMD EPYC, Intel Xeon).", "search by a learned potential (OrbMol-v2) plus a model of solvation, 3 runs (13 to 17 atoms): 150 to 248 s each on 16 vCPUs (AMD EPYC).", "relaxation of the lowest candidates by B3LYP-D4 in C-PCM water, in PySCF (17 atoms): 213 s on 8 vCPUs (AMD EPYC).", "vibrations by B3LYP-D4 in C-PCM water, in PySCF, 2 runs (15 to 17 atoms): 123 to 227 s each on 16 vCPUs (AMD EPYC).", "relaxation of the lowest candidates by B3LYP-D4 in C-PCM water, in PySCF, 4 runs (4 to 15 atoms): 17 to 225 s each on 4 vCPUs (AMD EPYC, Intel Xeon).", "vibrations by B3LYP-D4 in C-PCM water, in PySCF, 3 runs (4 to 13 atoms): 12 to 175 s each on 4 vCPUs (AMD EPYC).", "search by a learned potential (OrbMol-v2) plus a model of solvation, 2 runs (4 to 6 atoms): 14 to 18 s each on 4 vCPUs (AMD EPYC).", "def2-TZVPD single points in PySCF, in four functionals in SMD water, and in ωB97M-V also in C-PCM and a vacuum, 5 runs (4 to 17 atoms): 14 to 256 s each on 4 vCPUs (AMD EPYC)."]}